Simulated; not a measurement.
{"formula": "LiMoO2(PO4)", "space_group": "Pbcn", "property": "spin–orbit splittings at the band edges", "method": {"name": "r²SCAN with spin–orbit coupling", "program": "dft", "known_error": "In our tests on 11 semiconductors with no atom heavier than tellurium, r²SCAN's split-off energies were typically 5% under the measured ones (in Carrier and Wei, arXiv:cond-mat/0403409), while its gaps are usually too narrow, and its spin splittings have had only one test against measurement (Sakano et al., arXiv:1205.3005)."}, "notes": ["The bands, and so the gap, were made self-consistent with spin–orbit coupling, with no atom moved.", "The crystal has an inversion, which with time reversal keeps every level twofold, so no band's spins are split.", "The remaining notes are on the crystal's structure and ground state.", "The gap in r²SCAN is typically 20 to 30% too narrow, by our tests."], "structure": {"cell": {"a": 12.244, "b": 8.873, "c": 8.836}, "sites": [["Li", "8d", 0.1697, 0.1182, 0.1682], ["Mo", "8d", 0.1215, 0.2489, 0.5302], ["P", "8d", 0.1429, 0.3679, 0.9046], ["O", "8d", 0.0238, 0.3103, 0.9166], ["O", "8d", 0.1007, 0.1956, 0.3475], ["O", "8d", 0.1201, 0.0795, 0.622], ["O", "8d", 0.1507, 0.4737, 0.4645], ["O", "8d", 0.18, 0.357, 0.7405], ["O", "8d", 0.2111, 0.2587, 0.0052]], "relaxed_in": "r²SCAN", "starting_structure": "a measured one from the Crystallography Open Database"}, "values": {"r²SCAN_gap_without_the_coupling_eV": 2.83, "r²SCAN_gap_with_the_coupling_eV": 2.83, "valence_top_at": "Γ", "conduction_bottom_at": "Γ", "valence_spin_splitting_meV": 0, "valence_spin_splitting_coefficient_α_eV_Å": 0, "conduction_spin_splitting_meV": 0, "conduction_spin_splitting_coefficient_α_eV_Å": 0}, "ground_state": {"method": "r²SCAN", "program": "dft", "energy_above_hull_meV_per_atom": 0, "magnetic_order": "none"}, "notes_on_the_results": {"notes": ["Without the coupling, neither edge is a threefold level that lies clear of the other bands, so no split-off energy is given."]}, "run_times": {"this_property": ["r²SCAN+SOC single point with band energies (72 atoms, 18 k-points, with a search for the band edges over many further k-points): 1.8 min on 16 vCPUs (Intel Xeon)."]}}